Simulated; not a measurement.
{"formula": "La5Ag2Sb", "space_group": "I4/mcm", "property": "plasma frequency and Fermi velocity", "method": {"name": "r²SCAN", "program": "The DFT code and BoltzTraP2 26.3.1", "known_error": "In our tests on 28 metals, its plasma frequencies missed the measured ones by 13% in the median and were mostly too high, most of all in the magnets Fe and FeSn, at 1.7 and 2.6 times the measured."}, "notes": ["BoltzTraP2 interpolated the bands from 726 irreducible k-points. The sums over the Fermi surface are at 300 K, without spin–orbit coupling. The plasma frequency is Drude's, unscreened. All electrons are taken to have one mean free path λ, which isn't calculated. Correlations that make electrons heavier are left out.", "These are the figures of the magnetic order that is given, and can change much with that order."], "caution": "The crystal's structure or ground state is in some doubt; see the notes after the results.", "values": {"plasma_frequency_eV": 2.08, "rms_fermi_velocity_1e5_m_per_s": 2.24, "resistivity_times_mean_free_path_1e-16_ohm_m2": 27.9, "lowest_plasma_frequency_eV": 2.04, "highest_plasma_frequency_eV": 2.1, "resistivity_times_mean_free_path_along_best_axis_1e-16_ohm_m2": 27.6, "resistivity_times_mean_free_path_along_worst_axis_1e-16_ohm_m2": 28.5, "spin_polarisation_of_current_percent": 1}, "structure": {"cell": {"a": 8.601, "c": 13.449}, "sites": [["La", "4c", 0, 0, 0], ["La", "16l", 0.1584, 0.6584, 0.149], ["Ag", "8h", 0.37, 0.87, 0], ["Sb", "4a", 0, 0, 0.25]], "relaxed_in": "r²SCAN", "starting_structure": "a calculated one from the Alexandria database"}, "ground_state": {"method": "r²SCAN", "program": "dft", "energy_above_hull_meV_per_atom": 41, "magnetic_order": "ferromagnetic"}, "notes_on_the_results": {"notes": ["The plasma frequency is 2.10 eV in the ab plane and 2.04 along c, with a root mean square of 2.08.", "The resistivity times λ is 27.6 × 10⁻¹⁶ Ω m² in the ab plane and 28.5 along c, with a harmonic mean of 27.9.", "The mean plasma frequency is 1.48 eV for the majority spin and 1.46 eV for the minority spin, which add in squares. In these sums the two spins have 0.52 and 0.50 states per eV and atom, with root-mean-square velocities of 2.25 and 2.24 × 10⁵ m/s. With one relaxation time, the current's spin polarisation is 1%, in favour of the majority spin.", "The remaining notes are on the crystal's structure and ground state.", "DFT often gives a metal weak moments that the real one lacks, so this one's may not be real."]}, "run_times": {"this_property": ["r²SCAN single point with band energies, 10 runs (16 atoms, 200 k-points, spin-polarised): from 85 s (bands at 22 k-points) to 7.3 min (bands at 320 k-points) on 16 vCPUs, summing to 38 min.", "BoltzTraP2, band interpolation and Boltzmann transport, 5 runs (16 atoms, 26 bands): from 5 s (50 irreducible k-points) to 11 s (726 irreducible k-points) on 4 vCPUs (AMD EPYC), summing to 36 s.", "Together these used 10 vCPU-hours."]}}